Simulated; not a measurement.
{"formula": "C6H8O4", "space_group": "P1", "property": "orbital make-up of the electronic states", "method": {"name": "r²SCAN+rVV10, with Löwdin's projections of the states", "program": "our DFT code", "known_error": "In our tests on 61 crystals, our DFT code and VASP agreed within 0.05 eV on a centre and 1 point on a share nine times in ten, but another choice of orbitals often changes a share by 10 to 60% of itself, and typically moves a centre by 0.1 eV, or by 0.3 for an early metal's d and 0.7 for a metal's p."}, "notes": ["Our DFT code projects the states on free atoms' orbitals, made orthogonal by Löwdin's method, and our own script averages over energy, so counts and shares are approximate.", "A shell's centre is the mean energy of the middle 80% of its filled states, over all its element's atoms, and its marks are the means around their 10% and 90% points. Its count includes its share of the bonds, so a formally empty shell has one too.", "What a shell has below the lowest energy that is counted, as in the 2s bands of N, O and F, is left out, so its count can be short.", "Energies are from the valence-band top, and states are counted down to −12 eV. A shell may have gaps between its marks, so its centre is a mean and needn't be a level. Weight in a distant band can pull a mark far out, and the centre too.", "The shares of the highest filled and the lowest empty state are means over any states that are degenerate with them. Those within 0.3 eV can differ, since a flatter band nearby can outweigh that state.", "The rest of the states lies in shells that aren't named, such as most elements' outer s, or in no orbital, as between the atoms.", "The remaining notes are on the crystal's structure and ground state.", "In a crystal of molecules, the gap in r²SCAN+rVV10 was typically 35 to 45% narrower than by G₀W₀ in our tests."], "structure": {"cell": {"a": 4.378, "b": 4.568, "c": 8.14, "alpha": 76.91, "beta": 76.28, "gamma": 83.24}, "sites": [["C", "1a", 0, 0, 0], ["C", "1a", 0.0296, 0.6676, 0.5794], ["C", "1a", 0.1025, 0.7516, 0.1395], ["C", "1a", 0.1661, 0.8727, 0.2879], ["C", "1a", 0.2355, 0.6337, 0.4338], ["C", "1a", 0.8161, 0.9296, 0.5378], ["H", "1a", 0.3434, 0.4577, 0.0101], ["H", "1a", 0.3563, 1.0268, 0.2362], ["H", "1a", 0.3926, 0.1144, 0.8319], ["H", "1a", 0.426, 0.4615, 0.4195], ["H", "1a", 0.7923, 0.131, 0.056], ["H", "1a", 0.9122, 0.5972, 0.1916], ["H", "1a", 0.9359, 0.8963, 0.9052], ["H", "1a", 1.0174, 0.5326, 0.708], ["O", "1a", 0.2377, 0.2045, 0.9173], ["O", "1a", 0.3907, 0.5993, 0.0741], ["O", "1a", 0.599, 0.0491, 0.6287], ["O", "1a", 0.8924, 0.0432, 0.3643]], "relaxed_in": "r²SCAN+rVV10", "starting_structure": "a measured one from the Crystallography Open Database"}, "values": {"filled_shells": {"C 2p": {"electrons_per_atom": 2.5, "centre_eV": -4.95, "lower_mark_eV": -8.9, "upper_mark_eV": -1.2}, "H 1s": {"electrons_per_atom": 0.6, "centre_eV": -5.4, "lower_mark_eV": -9.2, "upper_mark_eV": -1.7}, "O 2p": {"electrons_per_atom": 4.6, "centre_eV": -3.54, "lower_mark_eV": -8.0, "upper_mark_eV": -0.7}}, "shares_within_0.3_eV_of_the_valence_band_top_percent": {"O 2p": 68, "C 2p": 23, "H 1s": 6, "the rest": 3}, "shares_within_0.3_eV_of_the_conduction_band_bottom_percent": {"C 2p": 73, "O 2p": 19, "H 1s": 4, "the rest": 4}, "shares_of_the_highest_filled_state_percent": {"O 2p": 68, "C 2p": 21, "H 1s": 8, "the rest": 3}, "shares_of_the_lowest_empty_state_percent": {"C 2p": 72, "O 2p": 19, "H 1s": 5, "the rest": 4}}, "ground_state": {"method": "r²SCAN+rVV10", "program": "our DFT code", "energy_above_hull_meV_per_atom": 238, "magnetic_order": "none"}, "notes_on_the_results": {"notes": ["The remaining notes are on the crystal's structure and ground state.", "Its volume ends 7% smaller than in the measured structure from which it began. The calculation leaves out thermal and zero-point expansion.", "Another structure of this formula, a measured one (COD 2016736) in space group P2_1/c, made of separate C₆H₈O₄ molecules whose atoms are bonded differently, lies 70 meV per atom below the crystal."]}, "run_times": {"this_property": ["Our DFT code, r²SCAN+rVV10 single point with density of states (18 atoms, 144 k-points, 1,183-point k-mesh for the density of states): 66 s on 16 vCPUs (Intel Xeon)."]}}